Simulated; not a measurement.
{"formula": "YbGa2Se4", "space_group": "Cccm", "property": "Bader charges", "method": {"name": "r²SCAN+rVV10, with Bader's analysis of the density", "program": "our DFT code", "known_error": "In our tests on over 100 crystals, our DFT code's and VASP's mean charges of an element differed by 0.01 e in the median, and by about 0.3 e at most, in perchlorates, where our DFT code's match a calculation with all the electrons."}, "notes": ["A Bader charge is not an oxidation state: in a salt it's usually smaller, and in an alloy it also counts how the atoms share the space.", "Our own script averages the atoms' charges, and gives any maximum of the density on a bond between two like atoms of a non-metal or metalloid to those atoms.", "Electrons between the atoms, as in an electride, count as an atom's unless the density has a maximum there.", "The values leave out spin–orbit coupling.", "The remaining notes are on the crystal's structure and ground state.", "r²SCAN binds trivalent Yb too weakly, by about 0.6 eV for each Yb atom beyond its usual error, and divalent YbCl₂ by 0.4, in our tests against measurement."], "caution": "The crystal's structure or ground state is in some doubt; see the notes after the results.", "values": {"mean_charges_e": {"Yb": 1.56, "Ga": 1.06, "Se": -0.92}, "mean_basin_volumes_Å3": {"Yb": 17.8, "Ga": 13.4, "Se": 31.3}}, "structure": {"cell": {"a": 6.275, "b": 10.412, "c": 10.464}, "sites": [["Yb", "4a", 0, 0, 0.25], ["Ga", "8l", 0.0019, 0.2651, 0], ["Se", "8k", 0.25, 0.25, 0.1769], ["Se", "8l", 0.228, 0.9259, 0]], "relaxed_in": "r²SCAN+rVV10", "starting_structure": "a calculated one from the Materials Project"}, "ground_state": {"method": "r²SCAN+rVV10", "program": "our DFT code", "energy_above_hull_meV_per_atom": 21, "magnetic_order": "none"}, "notes_on_the_results": {"notes": ["The remaining notes are on the crystal's structure and ground state.", "r²SCAN puts ytterbium's filled 4f states too high, which often closes a gap. In that functional the crystal's electrons nearly fill whole bands, so the real one may well be a semiconductor.", "Spin–orbit coupling takes the ground state's density of states at the Fermi level from 0.20 to 0.00 per eV per atom."]}, "run_times": {"this_property": ["Our DFT code, r²SCAN+rVV10 single point with Bader charges (14 atoms, 256 k-points): 30 s on 16 vCPUs (AMD EPYC)."]}}